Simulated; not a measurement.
{"formula": "MgSc2HfO6", "space_group": "R3", "property": "Raman spectrum", "method": {"name": "harmonic modes at Γ, from force constants, Born charges and Raman tensors by perturbation theory in r²SCAN, with Placzek's formula for a powder's areas at 532 nm and 300 K, off resonance", "program": "The DFT code, with our own scripts for the modes, their symmetries and their areas", "known_error": "In our tests on 40 insulators, half of 110 measured Raman lines were met within 1.4%, and nine in ten within 7%; the line of largest area was the one that is measured strongest in 8 of 10 crystals (whose spectra we took from memory), and no efficiency was set against a measured one."}, "notes": ["Strongest means of largest area. Widths aren't calculated, and a narrow line may stand taller.", "Only a few kinds of bond are examined in naming a mode's motion, so it may also stretch others.", "Stability away from Γ wasn't calculated.", "The values leave out spin–orbit coupling.", "The remaining notes are on the crystal's structure and ground state.", "The gap in r²SCAN is typically 20 to 30% too narrow, by our tests."], "caution": "Some of these results are doubtful; see the notes after them.", "values": {"lines_allowed_by_symmetry": 18, "strongest_line_cm-1": 566, "strongest_line_percent_of_area": 16, "strongest_line_efficiency_1e-9_per_cm_per_sr": 56, "total_efficiency_1e-9_per_cm_per_sr": 340, "lines": [{"frequency_cm-1": 176, "symmetry": "A", "area_percent_of_strongest": 5, "kinetic_energy_and_motion": "Sc 43%, Hf 37%"}, {"frequency_cm-1": 207, "symmetry": "E", "area_percent_of_strongest": 65, "kinetic_energy_and_motion": "Hf 43%, Sc 33%, O 17%"}, {"frequency_cm-1": 266, "symmetry": "E", "area_percent_of_strongest": 14, "kinetic_energy_and_motion": "O 72%, Sc 18%"}, {"frequency_cm-1": 272, "symmetry": "A", "area_percent_of_strongest": 11, "kinetic_energy_and_motion": "Mg 52%, Sc 26%"}, {"frequency_cm-1": 289, "symmetry": "A", "area_percent_of_strongest": 17, "kinetic_energy_and_motion": "O 59%, Sc 41%; stretches Sc–O"}, {"frequency_cm-1": 300, "symmetry": "E", "area_percent_of_strongest": 53, "kinetic_energy_and_motion": "Sc 51%, O 30%, Mg 16%"}, {"frequency_cm-1": 326, "symmetry": "E", "area_percent_of_strongest": 62, "kinetic_energy_and_motion": "O 64%, Sc 30%; stretches Sc–O"}, {"frequency_cm-1": 338, "symmetry": "E", "area_percent_of_strongest": 44, "kinetic_energy_and_motion": "Mg 51%, O 31%, Sc 16%"}, {"frequency_cm-1": 355, "symmetry": "A", "area_percent_of_strongest": 3, "kinetic_energy_and_motion": "O 45%, Sc 32%, Mg 17%"}, {"frequency_cm-1": 382, "symmetry": "A", "area_percent_of_strongest": 16, "kinetic_energy_and_motion": "O 61%, Sc 26%; stretches Sc–O"}, {"frequency_cm-1": 422, "symmetry": "E", "area_percent_of_strongest": 33, "kinetic_energy_and_motion": "O 84%; stretches Sc–O"}, {"frequency_cm-1": 439, "symmetry": "A", "area_percent_of_strongest": 34, "kinetic_energy_and_motion": "O 94%; stretches Sc–O"}, {"frequency_cm-1": 442, "symmetry": "E", "area_percent_of_strongest": 84, "kinetic_energy_and_motion": "O 84%"}, {"frequency_cm-1": 498, "symmetry": "A", "area_percent_of_strongest": 16, "kinetic_energy_and_motion": "O 95%; stretches Hf–O"}, {"frequency_cm-1": 507, "symmetry": "E", "area_percent_of_strongest": 18, "kinetic_energy_and_motion": "O 95%; stretches Sc–O"}, {"frequency_cm-1": 566, "symmetry": "E", "area_percent_of_strongest": 100, "kinetic_energy_and_motion": "O 98%; stretches Hf–O and Sc–O"}, {"frequency_cm-1": 615, "symmetry": "A", "area_percent_of_strongest": 6, "kinetic_energy_and_motion": "O 99%; stretches Sc–O"}, {"frequency_cm-1": 676, "symmetry": "A", "area_percent_of_strongest": 28, "kinetic_energy_and_motion": "O 100%; stretches Hf–O"}], "optical_modes_by_where_symmetry_allows_them": {"Raman and infrared": "9A + 9E"}, "mean_electronic_permittivity": 4.07}, "structure": {"cell": {"a": 5.311, "c": 14.216}, "sites": [["Mg", "3a", 0, 0, 0], ["Sc", "3a", 0, 0, 0.2129], ["Sc", "3a", 0, 0, 0.7102], ["Hf", "3a", 0, 0, 0.5005], ["O", "9b", 0.0061, 0.3057, 0.1057], ["O", "9b", 0.0371, 0.6669, 0.2709]], "relaxed_in": "r²SCAN", "starting_structure": "a calculated one from the Alexandria database"}, "ground_state": {"method": "r²SCAN", "program": "dft", "energy_above_hull_meV_per_atom": 49, "magnetic_order": "none"}, "notes_on_the_results": {"notes": ["The line at 442 cm⁻¹ is 84% as strong as the strongest, so a small error could make them change places.", "For the three strongest lines, the sites with at least 15% of the kinetic energy are: O1 (72%) and O2 (25%) in the E line at 566 cm⁻¹; O2 (53%) and O1 (31%) in the E line at 442 cm⁻¹; Hf (43%) and Sc2 (32%) in the E line at 207 cm⁻¹. An element's sites are numbered in the structure's order.", "Polar modes are given at their transverse frequencies, with only the Raman area that is scattered within about 15 cm⁻¹ of those. Their longitudinal and oblique waves scatter at other frequencies, up to 726 cm⁻¹, and are left out of the lines, the total and the shares."]}, "run_times": {"this_property": ["r²SCAN DFPT Γ-point phonons, permittivity and Born charges with their ground state (10 atoms, 98 k-points, further k-points of its own for the field's response): 21 s on 16 vCPUs (Intel Xeon).", "r²SCAN DFPT Raman tensors and χ⁽²⁾ with their ground state (10 atoms, 3×3×3 k-mesh, 4×4×4 k-mesh for the density and further k-points of its own for the field's response): 58 s on 16 vCPUs (Intel Xeon).", "Together these used 21 vCPU-minutes."]}}